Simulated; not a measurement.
{"formula": "TaMn4Ru", "space_group": "F-43m", "property": "magnetic ordering temperature, exchange couplings and magnons", "method": {"name": "r²SCAN linear response, with a classical Monte Carlo", "program": "The DFT code and UppASD 6.0.2"}, "notes": ["The spins are turned slightly, with all the electrons free to relax, and the energy is mapped on E = −Σ J e·e over pairs of unit vectors, so a positive J favours parallel spins.", "The model leaves out anisotropy, which can hold a collinear order against a small gain.", "The Curie–Weiss temperature is much rougher than an ordering temperature, and can have the wrong sign where couplings compete.", "A coupling's neighbours are the number of such pairs that an atom of its first site has, on average.", "The values leave out spin–orbit coupling.", "The remaining notes are on the crystal's structure and ground state.", "r²SCAN can give a metal moments that are too large, or that the real one lacks, and can choose the wrong order."], "caution": "Some of these results are doubtful; see the notes after them.", "values": {"curie_temperature_K": null, "mean_field_temperature_K": null, "curie_weiss_temperature_K": -1640, "model_keeps_the_order": false, "magnon_bandwidth_meV": null, "mean_spins_with_what_they_induce_μB": {"Mn": 2.7}, "chief_couplings": [{"pair": "Mn–Mn", "distance_Å": 2.41, "neighbours": 0.5, "spins": "parallel", "J_meV": -230.5}, {"pair": "Mn–Mn", "distance_Å": 2.41, "neighbours": 0.5, "spins": "parallel", "J_meV": -130.5}, {"pair": "Mn–Mn", "distance_Å": 2.41, "neighbours": 2, "spins": "opposed", "J_meV": -40.3}, {"pair": "Mn–Mn", "distance_Å": 2.43, "neighbours": 0.5, "spins": "parallel", "J_meV": -146.1}, {"pair": "Mn–Mn", "distance_Å": 2.43, "neighbours": 0.5, "spins": "parallel", "J_meV": -88.4}, {"pair": "Mn–Mn", "distance_Å": 2.43, "neighbours": 2, "spins": "opposed", "J_meV": 6.6}, {"pair": "Mn–Mn", "distance_Å": 4.19, "neighbours": 12, "spins": "67% opposed", "J_meV": {"from": -21.0, "to": 3.3}}, {"pair": "Mn–Mn", "distance_Å": 4.84, "neighbours": 12, "spins": "parallel", "J_meV": {"from": -2.1, "to": 54.7}}, {"pair": "Mn–Mn", "distance_Å": 5.41, "neighbours": 1, "spins": "parallel", "J_meV": -16.0}, {"pair": "Mn–Mn", "distance_Å": 5.41, "neighbours": 5, "spins": "80% opposed", "J_meV": -9.2}, {"pair": "Mn–Mn", "distance_Å": 5.41, "neighbours": 6, "spins": "67% opposed", "J_meV": -0.8}, {"pair": "Mn–Mn", "distance_Å": 6.4, "neighbours": 24, "spins": "67% opposed", "J_meV": {"from": -5.3, "to": 1.3}}, {"pair": "Mn–Mn", "distance_Å": 7.26, "neighbours": 0.5, "spins": "parallel", "J_meV": -12.0}, {"pair": "Mn–Mn", "distance_Å": 7.26, "neighbours": 0.5, "spins": "parallel", "J_meV": 6.0}, {"pair": "Mn–Mn", "distance_Å": 7.26, "neighbours": 17, "spins": "71% opposed", "J_meV": -0.5}]}, "structure": {"cell": {"a": 6.846}, "sites": [["Ta", "4a", 0, 0, 0], ["Mn", "16e", 0.6246, 0.6246, 0.6246], ["Ru", "4c", 0.25, 0.25, 0.25]], "relaxed_in": "r²SCAN", "starting_structure": "a calculated one from the Alexandria database"}, "ground_state": {"method": "r²SCAN", "program": "dft", "energy_above_hull_meV_per_atom": 160, "magnetic_order": "ferrimagnetic", "kind_of_order_is_decided_in_this_method": false}, "notes_on_the_results": {"notes": ["In this calculation it is a metal. The moment on Ru (0.15 μB) counts as induced, and not as a spin. Induced moments are by Hirshfeld's partitioning.", "All of one atom's couplings add up to: Mn −43.8 meV. In such a sum each counts as positive where it favours this order. The model fades them out between 12 and 24 Å, and each sum is of the faded ones, though the chief couplings are given whole. Pairs that the crystal's symmetry relates have different couplings in this order, which no Heisenberg model on a rigid lattice would give. One cause may be that the order strains the cell, so that the pairs' lengths differ from those listed by up to 0.14 Å. The couplings are therefore averaged, and then add up to: Mn +285 meV. In the model, parallel spins lie 358 meV per spin above this order, with the structure held.", "In the model this order is stable against every small turn, so no spiral, canting or other order lies lower. That is for the averaged couplings. With those that were calculated, a small turn lowers this order's energy markedly, so a canted state or another order may lie lower.", "In a classical Monte Carlo (UppASD) it orders at 705 K, against 1100 K in mean field. Couplings that oppose this order cancel 45% of those that favour it. The Monte Carlo's figure is sensitive to errors in that share. In a ferrimagnet the Curie–Weiss temperature describes only the susceptibility far above the transition, and says little about the transition itself.", "Magnons, by UppASD's linear spin-wave theory without anisotropy: their band is 370 meV wide, and the stiffness D of ħω = Dq² is 382 meV Å², the geometric mean of three principal values that run from 340 to 440. That is an exchange stiffness A of 2.1 pJ/m. But the long waves depend too much on distant couplings for that to be given as a value. The higher magnons would be broadened by the electrons' spin flips.", "Since the couplings that were calculated leave this order far from stable, neither its ordering temperatures nor its magnons count as values.", "The response is on a k-mesh of 1,000 points, with a smearing of 0.1 eV.", "A metal's distant couplings converge slowly. In our test on 142 metals of up to 16 atoms, by the force theorem, a k-mesh 1.5 times as fine, with the couplings faded out by 36 Å, changed the mean-field temperature by a median 1%. It changed those stiffnesses and magnon speeds that we would give as values by a median 3%, and one in ten by over 14%, and it reversed the order's stability against small turns in 9 of the metals.", "The remaining notes are on the crystal's structure and ground state.", "The magnetic order is undecided, since the lowest states are too close to rank with confidence.", "In its magnetic order, a distortion strains the crystal by up to 2.7% and shifts atoms by up to 0.02 Å, which is averaged out in the structure that is given."]}, "run_times": {"this_property": ["r²SCAN single point (6 atoms, 192 k-points, spin-polarised, light settings): 13 s on 4 vCPUs (AMD EPYC).", "r²SCAN single point with exchange couplings (6 atoms, 10×10×10 k-mesh, spin-polarised): 15 min on 16 vCPUs (Intel Xeon).", "UppASD, classical Heisenberg Monte Carlo temperature scan with the model's ground state and spin waves (4 spins and 5,748 couplings per cell, supercells of some thousands of spins): 7.8 min on 4 vCPUs (AMD EPYC).", "Together these used 4.6 vCPU-hours."]}}